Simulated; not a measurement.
{"formula": "SrMg2Ir2", "space_group": "I4/mmm", "property": "band gap", "method": {"name": "HSE06, without phonons or spin–orbit coupling, but for the values that name the coupling", "program": "dft", "known_error": "In our tests HSE06 closed several narrow gaps, of up to 0.3 eV, and an optical one of 0.75 eV. A zero can also be false where the real crystal has a lower symmetry."}, "caution": "The crystal's structure or ground state is in some doubt; see the notes after the results.", "values": {"band_gap_eV": 0.0, "band_gap_with_spin_orbit_eV": 0.0}, "structure": {"cell": {"a": 4.397, "c": 10.942}, "sites": [["Sr", "2a", 0, 0, 0], ["Mg", "4d", 0, 0.5, 0.25], ["Ir", "4e", 0, 0, 0.3893]], "relaxed_in": "r²SCAN", "starting_structure": "a calculated one from the Open Quantum Materials Database"}, "ground_state": {"method": "r²SCAN", "program": "dft", "energy_above_hull_meV_per_atom": 75, "band_gap_eV": 0.0, "band_gap_with_spin_orbit_eV": 0.0, "magnetic_order": "none"}, "notes_on_the_results": {"notes": ["The valence and conduction bands overlap, by at least 0.20 eV.", "When HSE06 is made self-consistent with spin–orbit coupling, any gap is still under 0.05 eV.", "The remaining notes are on the crystal's structure and ground state.", "The ground state's bands, in r²SCAN, touch or overlap only slightly, and that functional can close a real gap.", "Spin–orbit coupling takes the ground state's density of states at the Fermi level from 0.17 to 0.25 per eV per atom."]}, "run_times": {"this_property": ["HSE06 single point with band energies (5 atoms, 147 k-points, bands at 14 k-points): 13 s on 16 vCPUs (AMD EPYC).", "HSE06+SOC single point with band energies (5 atoms, 147 k-points, bands at 4 k-points): 91 s on 16 vCPUs (AMD EPYC).", "Together these used 28 vCPU-minutes."]}}